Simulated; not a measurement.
{"formula": "Cs2EuP4O12", "space_group": "I-4", "property": "band gap", "method": {"name": "HSE06, without phonons or spin–orbit coupling", "program": "our DFT code", "known_error": "In our tests on three rock-salt chalcogenides of divalent europium, HSE06's gap was 1 to 1.5 eV narrower than the measured one, and we have no test on its other compounds."}, "notes": ["With divalent europium this gap depends on the code: VASP's is usually about 0.3 eV narrower than our DFT code's.", "HSE06 with spin–orbit coupling isn't set up here for magnets.", "The remaining notes are on the crystal's structure and ground state.", "r²SCAN can make the volume of a compound of divalent Eu 5% too small.", "r²SCAN puts europium's filled 4f states too high, so the real gap may be much wider than r²SCAN's.", "r²SCAN can choose the wrong magnetic order, or give one to a crystal that really has none."], "caution": "The crystal's structure or ground state is in some doubt; see the notes after the results.", "structure": {"cell": {"a": 7.819, "c": 10.532}, "sites": [["Cs", "4e", 0, 0, 0.1742], ["Eu", "2c", 0, 0.5, 0.25], ["P", "8g", 0.1594, 0.205, 0.5245], ["O", "8g", 0.0397, 0.8147, 0.5659], ["O", "8g", 0.1413, 0.6804, 0.0565], ["O", "8g", 0.183, 0.7406, 0.3561]], "relaxed_in": "r²SCAN", "starting_structure": "a guess, made by putting other elements into another crystal's structure, and relaxing or resizing it with learned potentials"}, "values": {"band_gap_eV": 3.18, "gap_type": "direct", "valence_top_at": "Γ", "conduction_bottom_at": "Γ", "least_direct_gap_eV": 3.18, "band_gap_with_spin_orbit_eV": null}, "ground_state": {"method": "r²SCAN", "program": "our DFT code", "energy_above_hull_meV_per_atom": 18, "band_gap_eV": 1.04, "magnetic_order": "ferromagnetic", "kind_of_order_is_decided_in_this_method": false}, "notes_on_the_results": {"notes": ["Both edges belong to the majority spin.", "The remaining notes are on the crystal's structure and ground state.", "The magnetic order is undecided, since the lowest states are too close to rank with confidence. The spins lie 7.6 Å or more apart and hardly couple, so they would be paramagnetic at all but the lowest temperatures."]}, "run_times": {"this_property": ["Our DFT code, HSE06 single point with band energies (19 atoms, 3×3×3 k-mesh, bands at 4 k-points, spin-polarised): 27 s on 16 vCPUs (AMD EPYC)."]}}